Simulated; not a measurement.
{"material": "amorphous Zr₄₆Hf₂₄Ti₁₆Lu₁₄ oxide", "nominal_atomic_percent": {"Hf": 8.19, "Lu": 4.78, "O": 65.87, "Ti": 5.46, "Zr": 15.7}, "how_its_cells_were_made": "The learned potential PET-MAD-S 1.6 cooled 6 melts of about 100 atoms (starting temperature 3800 to 4500 K) at 84 to 98 K/ps, with its pressure corrected to DFT's, to 45% of their starting temperature, and then to 300 K in a few ps. VASP, in r²SCAN+rVV10 without spin, then relaxed each glass's atoms and volume at 0 K. Springs kept the hot anions from pairing. So fast a quench leaves more disorder than a real glass has, and the composition may really crystallise or unmix.", "cell": "Number 5 of 6. One cell's values scatter about the glass's.", "atoms_in_the_cell": {"Hf": 8, "Lu": 6, "O": 65, "Ti": 5, "Zr": 15}, "structure": {"method": "A learned potential's quench, last relaxed in r²SCAN+rVV10 by our DFT code.", "cubic_cell_side_angstrom": 10.779, "positions_angstrom": {"Hf": [[3.71, 6.99, 0.39], [0.49, 7.95, 9.17], [2.79, 1.7, 8.53], [8.67, 3.56, 0.26], [4.49, 1.02, 3.16], [2.37, 10.25, 0.18], [5.9, 10.58, 7.64], [2.8, 9.71, 7.2]], "Lu": [[8.47, 1.71, 8.21], [5.48, 4.91, 2.53], [9.52, 1.25, 2.58], [9.55, 5.24, 8.34], [7.16, 5.54, 5.78], [8.84, 10.03, 10.53]], "O": [[0.27, 8.1, 3.56], [4.64, 9.25, 6.63], [1.77, 3.7, 1.8], [4.09, 4.89, 0.76], [3.84, 6.17, 9.09], [1.9, 8.12, 7.81], [1.87, 1.43, 10.34], [4.31, 9.77, 3.57], [7.0, 10.06, 6.02], [1.5, 0.59, 7.39], [9.78, 3.42, 1.92], [9.75, 9.46, 5.65], [2.93, 3.13, 6.99], [3.49, 2.21, 4.56], [5.86, 0.18, 1.74], [5.34, 6.69, 6.56], [9.51, 7.89, 10.58], [0.41, 9.77, 10.34], [8.27, 0.02, 3.83], [9.93, 7.43, 7.76], [3.14, 0.87, 1.61], [0.67, 2.36, 5.19], [4.16, 9.0, 0.58], [6.18, 6.15, 9.94], [9.55, 9.75, 1.85], [8.79, 5.44, 10.35], [7.63, 6.42, 7.73], [1.71, 9.47, 1.92], [3.32, 10.38, 9.11], [2.78, 3.71, 9.46], [8.87, 7.21, 2.34], [4.26, 0.95, 7.23], [6.74, 1.64, 6.92], [0.67, 4.8, 3.99], [2.75, 6.95, 2.23], [0.72, 5.9, 9.21], [6.77, 0.52, 9.39], [6.6, 8.7, 8.35], [8.98, 10.26, 8.34], [8.53, 2.51, 4.18], [3.63, 7.62, 4.76], [8.94, 5.18, 4.68], [0.42, 4.42, 6.94], [4.98, 2.68, 1.91], [0.31, 6.06, 1.67], [6.72, 3.42, 10.47], [0.26, 0.35, 3.67], [4.53, 2.15, 9.96], [9.56, 3.12, 9.35], [7.13, 8.86, 0.43], [1.88, 7.79, 10.7], [8.32, 1.41, 0.62], [8.4, 3.91, 6.98], [6.79, 8.87, 3.21], [1.95, 9.81, 5.36], [7.78, 7.73, 5.32], [7.59, 4.99, 1.83], [5.41, 4.0, 7.73], [5.59, 7.04, 1.5], [5.51, 4.26, 5.02], [9.34, 1.43, 6.31], [2.78, 5.47, 6.18], [5.94, 1.49, 4.54], [3.36, 4.88, 3.74], [5.79, 6.5, 4.09]], "Ti": [[5.78, 9.03, 1.64], [4.21, 5.94, 5.13], [1.79, 5.32, 2.56], [7.67, 1.13, 5.12], [5.99, 7.0, 8.27]], "Zr": [[8.94, 8.85, 3.79], [5.67, 8.48, 4.87], [2.28, 8.73, 3.69], [7.7, 6.81, 0.59], [0.13, 8.2, 1.44], [9.54, 5.26, 2.8], [8.52, 8.65, 7.09], [0.3, 0.32, 5.58], [5.01, 2.65, 6.17], [2.15, 3.66, 5.14], [5.01, 4.33, 9.59], [2.16, 5.12, 8.1], [6.18, 1.51, 0.27], [9.8, 3.52, 5.62], [3.05, 2.74, 0.72]]}}, "density": {"method": "The volume that VASP's r²SCAN+rVV10 gave after the learned potential's quench.", "known_error": "It was 4% from the measured density (root mean square) in 45 oxide glasses and dense films.", "g_per_cm3": 6.8}, "thermal_conductivity": {"method": "Calculated by the harmonic theory of Allen and Feldman, in r²SCAN+rVV10 without spin, by our plane-wave PAW DFT code. That relaxed the cell's atoms again at its volume, to 0.003 eV/Å, and found its force constants by perturbation theory, at 500 eV and Γ. They were interpolated to 4×4×4 wavevectors, with the long-ranged forces of the Born charges. A mode's diffusivity sums its couplings to the others by the heat flux, and we gave that sum's delta function a Gaussian's standard deviation of 1.1 meV, which is four spacings of the lower half of the modes. The modes have Bose–Einstein statistics, and the structure is frozen at every temperature. Anharmonicity, the long free paths of sound waves, any electrons' heat and a film's interfaces are left out.", "known_error": "It usually reads low, and it failed its check on films. For about 55 bulk oxide glasses at room temperature, it gave a median 0.8 of the measured value, and 0.65 to 1.1 for eight in ten. About a quarter of those were measured as diffusivities, which we multiplied by our own heat capacities. For 19 oxide and nitride films the median was 0.8 too, but that range was 0.5 to 1.6, and it predicted the changes between one laboratory's films no better than assuming none. In–Zn and In–Ga–Zn oxides read 0.45 to 0.75, and no oxide of Hf or Zr could be checked. Other temperatures are nearly unchecked, and the cold values can be much lower still, as Si₃N₄'s was at 100 K.", "at_300_k_w_per_m_k": 0.881, "along_x_y_and_z_at_300_k_w_per_m_k": [0.829, 0.899, 0.914], "by_temperature_w_per_m_k": {"100 K": 0.407, "150 K": 0.585, "200 K": 0.718, "250 K": 0.814, "300 K": 0.881, "400 K": 0.964, "500 K": 1.01, "600 K": 1.04}}, "dielectric_response": {"method": "Perturbation theory in r²SCAN+rVV10 by our DFT code, on a shifted 2×2×2 mesh, with the ions' part from the harmonic modes at Γ. One soft mode can dominate that part in a cell.", "known_error": "These weren't themselves checked against measurements. In 356 oxide cells both constants were a median 2% above those of a method in VASP, whose static constant erred by about 25% against measured oxides. That one was 1.6 to 1.8 times too high for five of nine films with much La or Zr, and only 0.4 to 0.6 of the four highest measured constants, those of Nb₂O₅, SrTa₂O₆, LaLuO₃ and a bismuth borate.", "electronic_dielectric_constant": 4.53, "static_dielectric_constant": 21.1, "mean_born_charges_e": {"Hf": 5.02, "Lu": 3.82, "O": -2.52, "Ti": 4.84, "Zr": 5.1}}, "run_times": ["r²SCAN+rVV10 relaxation, perturbation theory with a field and Allen–Feldman sums in our DFT code (99 atoms): 691 s on 16 vCPUs (AMD EPYC)."]}